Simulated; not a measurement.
{"formula": "Cs2AgAcI6", "space_group": "P-3m1", "property": "orbital make-up of the electronic states", "method": {"name": "r²SCAN+rVV10, with Löwdin's projections of the states", "program": "our DFT code", "known_error": "In our tests on 61 crystals, our DFT code and VASP agreed within 0.05 eV on a centre and 1 point on a share nine times in ten, but another choice of orbitals often changes a share by 10 to 60% of itself, and typically moves a centre by 0.1 eV, or by 0.3 for an early metal's d and 0.7 for a metal's p."}, "notes": ["Our DFT code projects the states on free atoms' orbitals, made orthogonal by Löwdin's method, and our own script averages over energy, so counts and shares are approximate.", "A shell's centre is the mean energy of the middle 80% of its filled states, over all its element's atoms, and its marks are the means around their 10% and 90% points. Its count includes its share of the bonds, so a formally empty shell has one too.", "Energies are from the valence-band top, and states are counted down to −12 eV, or −17 for Cs 5p, Ac 6d and I 5p. A shell may have gaps between its marks, so its centre is a mean and needn't be a level. Weight in a distant band can pull a mark far out, and the centre too.", "The shares of the highest filled and the lowest empty state are means over any states that are degenerate with them. Those within 0.3 eV can differ, since a flatter band nearby can outweigh that state.", "The empty d shell of Cs isn't projected on, so the other atoms' shares take in part of that weight.", "The d shell of Ac is wide enough to take in part of the neighbours' states, so its weight in the filled states can be too high.", "The f shell of Ac is empty in the free atom, so its count is mixed in from other states, and its weight in the filled states depends much on the projection.", "These states are calculated without spin–orbit coupling, which would split Cs 5p and I 5p.", "The remaining notes are on the crystal's structure and ground state.", "r²SCAN+rVV10 puts Cu's and Ag's filled d levels too high, so such a compound's gap is typically 1 to 2 eV too narrow, and can close."], "caution": "Some of these results are doubtful; see the notes after them.", "structure": {"cell": {"a": 8.505, "c": 7.231}, "sites": [["Cs", "2d", "1/3", "2/3", 0.2437], ["Ag", "1a", 0, 0, 0], ["Ac", "1b", 0, 0, 0.5], ["I", "6i", 0.1751, 0.8249, 0.7669]], "relaxed_in": "r²SCAN+rVV10", "starting_structure": "a calculated one from the Alexandria database"}, "values": {"filled_shells": {"Cs 5p": {"electrons_per_atom": 6.0, "centre_eV": -8.0, "lower_mark_eV": -8.0, "upper_mark_eV": -8.0}, "Ag 4d": {"electrons_per_atom": 9.9, "centre_eV": -2.79, "lower_mark_eV": -3.3, "upper_mark_eV": -1.1}, "Ac 6d": {"electrons_per_atom": 1.9, "centre_eV": null, "lower_mark_eV": null, "upper_mark_eV": -1.1}, "Ac 5f": {"electrons_per_atom": 0.5, "centre_eV": -2.24, "lower_mark_eV": -10.4, "upper_mark_eV": -0.6}, "I 5p": {"electrons_per_atom": 5.4, "centre_eV": -1.62, "lower_mark_eV": -2.9, "upper_mark_eV": -0.6}}, "shares_within_0.3_eV_of_the_valence_band_top_percent": {"I 5p": 77, "Ag 4d": 19, "Ac 6d": 2, "Ac 5f": 1, "the rest": 1}, "shares_within_0.3_eV_of_the_conduction_band_bottom_percent": {"Ac 6d": 25, "I 5p": 23, "Ac 5f": 2, "Ag 4d": 1, "the rest": 49}, "shares_of_the_highest_filled_state_percent": {"I 5p": 79, "Ag 4d": 18, "Ac 5f": 2, "the rest": 1}, "shares_of_the_lowest_empty_state_percent": {"I 5p": 24, "Ac 6d": 23, "Ag 4d": 1, "the rest": 51}}, "ground_state": {"method": "r²SCAN+rVV10", "program": "our DFT code", "energy_above_hull_meV_per_atom": 53, "magnetic_order": "none"}, "notes_on_the_results": {"notes": ["Part of Ac 6d lies far down, among the s bands, which pull its lower mark down to −11.8 eV, and can pull its centre too, which comes out at −3.34 eV, so neither is given as a value.", "The highest energy at which Cs 5p holds most of the states is −7.92 eV, and the next band begins 4.15 eV above that.", "The rest of the states lies in shells that aren't named, such as most elements' outer s, or in no orbital, as between the atoms. At the conduction-band bottom it is so large that the named shells are a poor description. Most metals' empty p shells aren't projected on, so their neighbours' counts and shares take in part of that weight."]}, "run_times": {"this_property": ["Our DFT code, r²SCAN+rVV10 single point with density of states (10 atoms, 4×4×4 k-mesh, 8×8×8 k-mesh for the density of states): 75 s on 16 vCPUs (Intel Xeon)."]}}